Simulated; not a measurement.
{"formula": "TbCoSn", "space_group": "Pnma", "property": "Bader charges", "method": {"name": "r²SCAN, with Bader's analysis of the density", "program": "our DFT code", "known_error": "In our tests on ten compounds of lanthanides with 4f in the core, our DFT code's charge on the lanthanide was 0.03 to 0.08 e higher than VASP's, and no other element's differed by more."}, "notes": ["A Bader charge is not an oxidation state: in a salt it's usually smaller, and in an alloy it also counts how the atoms share the space.", "Our own script averages the atoms' charges, and gives any maximum of the density on a bond between two like atoms of a non-metal or metalloid to those atoms.", "Electrons between the atoms, as in an electride, count as an atom's unless the density has a maximum there.", "The values leave out spin–orbit coupling.", "The remaining notes are on the crystal's structure and ground state.", "A real form can lie above another if it is made at high pressure or temperature. DFT can also misrank two forms, as r²SCAN puts rutile above anatase, and hcp Co above bcc.", "Tb is calculated as trivalent, with its 4f electrons held in the core, so their moment and levels are left out. Its PAW file is pslibrary's, regenerated with an added f projector that was set by agreement with VASP.", "r²SCAN puts the magnetic metals Cr, Fe and Co too low in energy beside many of their compounds, so one that has been made can seem unstable, most of all where that element is among its competing phases.", "The ground state's values with spin–orbit coupling are our DFT code's without it, plus the changes that VASP finds in r²SCAN, since our DFT code can't add it with our PAW files that hold 4f electrons in the core.", "r²SCAN can give a metal moments that are too large, or that the real one lacks, and can choose the wrong order."], "caution": "The crystal's structure or ground state is in some doubt; see the notes after the results.", "values": {"mean_charges_e": {"Tb": 1.45, "Co": -0.55, "Sn": -0.9}, "mean_basin_volumes_Å3": {"Tb": 18.3, "Co": 17.7, "Sn": 27.4}}, "structure": {"cell": {"a": 7.4, "b": 4.599, "c": 7.443}, "sites": [["Tb", "4c", 0.0248, 0.25, 0.2108], ["Co", "4c", 0.3437, 0.25, 0.9333], ["Sn", "4c", 0.2071, 0.25, 0.6029]], "relaxed_in": "r²SCAN", "starting_structure": "a calculated one from the Materials Project"}, "ground_state": {"method": "r²SCAN", "program": "our DFT code", "energy_above_hull_meV_per_atom": 64, "magnetic_order_without_4f_moments": "antiferromagnetic"}, "notes_on_the_results": {"notes": ["The remaining notes are on the crystal's structure and ground state.", "Another structure of this formula, one built by analogy with a form of TbCoSi, in space group P4/nmm, lies 25 meV per atom below the crystal."]}, "run_times": {"this_property": ["Our DFT code, r²SCAN single point with Bader charges (12 atoms, 350 k-points, spin-polarised): 64 s on 16 vCPUs (AMD EPYC)."]}}